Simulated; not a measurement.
{"formula": "Ho2HgO4", "space_group": "C2/m", "property": "Bader charges", "method": {"name": "r²SCAN, with Bader's analysis of the density", "program": "our DFT code", "known_error": "In our tests on ten compounds of lanthanides with 4f in the core, our DFT code's charge on the lanthanide was 0.03 to 0.08 e higher than VASP's, and no other element's differed by more."}, "notes": ["Sites are numbered by element in the order of the structure's list, and are given only where an element's atoms differ by 0.05 e or more.", "A Bader charge is not an oxidation state: in a salt it's usually smaller, and in an alloy it also counts how the atoms share the space.", "Our own script averages the atoms' charges, and gives any maximum of the density on a bond between two like atoms of a non-metal or metalloid to those atoms.", "The values leave out spin–orbit coupling.", "The remaining notes are on the crystal's structure and ground state.", "Ho is calculated as trivalent, with its 4f electrons held in the core, so their moment and levels are left out. Its PAW file is pslibrary's, regenerated with an added f projector that was set by agreement with VASP.", "The gap in r²SCAN is usually too narrow, but the 4f levels that are left out, above all Pr's and Tb's, can really lie inside a wide gap, and make the real one narrower still.", "The ground state's values with spin–orbit coupling are our DFT code's without it, plus the changes that VASP finds in r²SCAN, since our DFT code can't add it with our PAW files that hold 4f electrons in the core."], "structure": {"cell": {"a": 13.477, "b": 3.58, "c": 10.008, "beta": 122.64}, "sites": [["Ho", "4i", 0.1188, 0, 0.4617], ["Ho", "4i", 0.3401, 0, 0.1993], ["Hg", "4i", 0.3869, 0, 0.8387], ["O", "4i", 0.0825, 0, 0.6526], ["O", "4i", 0.2669, 0, 0.3872], ["O", "4i", 0.298, 0, 0.946], ["O", "4i", 0.4653, 0, 0.7181]], "relaxed_in": "r²SCAN", "starting_structure": "a measured one from the Crystallography Open Database"}, "values": {"mean_charges_e": {"Ho": 2.19, "Hg": 0.86, "O": -1.31}, "charges_of_unlike_sites_e": {"O1": -1.4, "O2": -1.41, "O3": -1.22, "O4": -1.22}, "mean_basin_volumes_Å3": {"Ho": 13.0, "Hg": 21.8, "O": 13.5}}, "ground_state": {"method": "r²SCAN", "program": "our DFT code", "energy_above_hull_meV_per_atom": 0, "magnetic_order_without_4f_moments": "none"}, "run_times": {"this_property": ["Our DFT code, r²SCAN single point with Bader charges (14 atoms, 225 k-points): 13 s on 16 vCPUs (AMD EPYC)."]}}